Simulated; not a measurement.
{"formula": "Nb2TeO8", "space_group": "C2/m", "property": "large polarons", "method": {"name": "r²SCAN, by Fröhlich's model and Feynman's solution of it, from the band masses, the Born charges and the vibrations at Γ", "program": "dft", "known_error": "In our tests on six simple semiconductors and halides, the electrons' coupling lay within 20% of the value that follows from measurements in five (listed by Devreese, arXiv:cond-mat/0004497) and was half of it in CuCl (whose measured phonon we took from memory), and holes, edges of d or f bands and compounds of Pb, Bi or Po weren't tested."}, "notes": ["Spin–orbit coupling is left out. Where an edge is made of the levels of Te, other than s levels, it can change that carrier's mass severalfold, and the other values change with the mass.", "Masses are in electron masses, at the polar phonons' energy from each band edge, and α is the Fröhlich coupling. The model leaves out short-range forces, which can trap a carrier whatever its α.", "Here k is in the reciprocal vectors of the cell that is given.", "The remaining notes are on the crystal's structure and ground state.", "The gap in r²SCAN is typically 20 to 30% too narrow, by our tests."], "caution": "Some of these results are doubtful; see the notes after them.", "values": {"electron_frohlich_coupling": 2.04, "electron_polaron_binding_meV": 167, "electron_polaron_mass_m_e": 1.2, "hole_frohlich_coupling": null, "hole_polaron_binding_meV": null, "hole_polaron_mass_m_e": null, "mean_longitudinal_polar_phonon_meV": 80}, "structure": {"cell": {"a": 9.078, "b": 6.009, "c": 5.755, "beta": 96.58}, "sites": [["Nb", "4i", 0.3725, 0, 0.3023], ["Te", "2a", 0, 0, 0], ["O", "4i", 0.1589, 0, 0.2449], ["O", "4i", 0.3928, 0, 0.6188], ["O", "8j", 0.1013, 0.2223, 0.8427]], "relaxed_in": "r²SCAN", "starting_structure": "a calculated one from the Alexandria database"}, "ground_state": {"method": "r²SCAN", "program": "dft", "energy_above_hull_meV_per_atom": 65, "magnetic_order": "none"}, "notes_on_the_results": {"notes": ["ε∞ is 4.00 and ε₀ is 13.3, and 1/ε∞ − 1/ε₀, as a mean over directions, is 0.170. The longitudinal polar modes that screen most lie between 41 and 117 meV.", "Electrons, at the zone-boundary point k = (1, 0, 0): the conductivity mass is 0.76, and α uses ⟨√m⟩² = 0.80. Summed over the polar modes, α is 2.04, and with a mean phonon of 80 meV the length √(ħ/2mω) is 7.7 Å. The polaron is bound by 167 meV, and its mass is 1.2. By direction and band, the masses run from about 0.50 to 1.5 or more, so one mass stands for them only roughly.", "Holes, at a point near k = (0, 0.27, 0): the conductivity mass is 3.1, and α uses ⟨√m⟩² = 3.8. Summed over the polar modes, α is 4.46, and with a mean phonon of 79 meV the length √(ħ/2mω) is 3.6 Å. The polaron is bound by 377 meV, and its mass is 12. With the band's anisotropy, the coupling is taken to add to the polaron's mass as α = 4.93 would in a round band. By direction and band, the masses run from about 2.2 to 10 or more, so one mass stands for them only roughly. So heavy a carrier, with so short a length, may really be a small polaron, which this model doesn't describe. None of these numbers for the holes counts as a value, since in r²SCAN another valley at the zone-boundary point k = (0, 0, 0.5), or a flat stretch of the band, lies within 0.05 eV of their edge, and the model leaves that out.", "The lowest vibration at Γ, at 10 cm⁻¹, is too near zero to tell whether the crystal would distort."]}, "run_times": {"this_property": ["r²SCAN DFPT Γ-point phonons, permittivity and Born charges with their ground state (11 atoms, 5×5×5 k-mesh, further k-points of its own for the field's response): 40 s on 16 vCPUs (Intel Xeon).", "r²SCAN single point with band energies, 5 runs (11 atoms, 60 k-points): from 6 s (bands at 1 k-point) to 19 s (bands at 105 k-points) on 4 vCPUs (Intel Xeon), summing to 51 s.", "r²SCAN single point with band energies (11 atoms, 60 k-points, bands at 197 k-points): 13 s on 16 vCPUs (Intel Xeon).", "Together these used 18 vCPU-minutes."]}}